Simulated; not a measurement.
{"formula": "CsTlAl2Cl8", "space_group": "R-3", "property": "Bader charges", "method": {"name": "r²SCAN+rVV10, with Bader's analysis of the density", "program": "our DFT code", "known_error": "In our tests on over 100 crystals, our DFT code's and VASP's mean charges of an element differed by 0.01 e in the median, and by about 0.3 e at most, in perchlorates, where our DFT code's match a calculation with all the electrons."}, "notes": ["A Bader charge is not an oxidation state: in a salt it's usually smaller, and in an alloy it also counts how the atoms share the space.", "Our own script averages the atoms' charges, and gives any maximum of the density on a bond between two like atoms of a non-metal or metalloid to those atoms.", "The values leave out spin–orbit coupling.", "The remaining notes are on the crystal's structure and ground state.", "Without spin–orbit coupling, the gap in r²SCAN+rVV10 of a halide of Tl or Pb is typically about 10% too narrow.", "With spin–orbit coupling a gap in r²SCAN+rVV10 is usually too narrow, so it needn't be nearer the real one than the gap without."], "values": {"mean_charges_e": {"Cs": 0.89, "Tl": 0.81, "Al": 2.46, "Cl": -0.83}, "mean_basin_volumes_Å3": {"Cs": 37.3, "Tl": 33.3, "Al": 4.5, "Cl": 35.1}}, "structure": {"cell": {"a": 6.704, "c": 27.842}, "sites": [["Cs", "3a", 0, 0, 0], ["Tl", "3b", 0, 0, 0.5], ["Al", "6c", 0, 0, 0.2561], ["Cl", "6c", 0, 0, 0.3331], ["Cl", "18f", 0.0046, 0.4031, 0.4365]], "relaxed_in": "r²SCAN+rVV10", "starting_structure": "a calculated one from the Alexandria database"}, "ground_state": {"method": "r²SCAN+rVV10", "program": "our DFT code", "energy_above_hull_meV_per_atom": 10, "magnetic_order": "none"}, "run_times": {"this_property": ["Our DFT code, r²SCAN+rVV10 single point with Bader charges (12 atoms, 108 k-points): 46 s on 4 vCPUs (Intel Xeon)."]}}